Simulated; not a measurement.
{"formula": "NdTa3O9", "space_group": "P2_1/m", "property": "orbital make-up of the electronic states", "method": {"name": "r²SCAN, with Löwdin's projections of the states", "program": "our DFT code", "known_error": "In our tests on 61 crystals, our DFT code and VASP agreed within 0.05 eV on a centre and 1 point on a share nine times in ten, but another choice of orbitals often changes a share by 10 to 60% of itself, and typically moves a centre by 0.1 eV, or by 0.3 for an early metal's d and 0.7 for a metal's p."}, "notes": ["Our DFT code projects the states on free atoms' orbitals, made orthogonal by Löwdin's method, and our own script averages over energy, so counts and shares are approximate.", "A shell's centre is the mean energy of the middle 80% of its filled states, over all its element's atoms, and its marks are the means around their 10% and 90% points. Its count includes its share of the bonds, so a formally empty shell has one too.", "What a shell has below the lowest energy that is counted, as in the 2s bands of N, O and F, is left out, so its count can be short.", "Energies are from the valence-band top, and states are counted down to −12 eV. A shell may have gaps between its marks, so its centre is a mean and needn't be a level. Weight in a distant band can pull a mark far out, and the centre too.", "The shares of the highest filled and the lowest empty state are means over any states that are degenerate with them. Those within 0.3 eV can differ, since a flatter band nearby can outweigh that state.", "The rest of the states lies in shells that aren't named, such as most elements' outer s, or in no orbital, as between the atoms. Most metals' empty p shells aren't projected on, so their neighbours' counts and shares take in part of that weight.", "The d shell of Nd is wide enough to take in part of the neighbours' states, so its weight in the filled states can be too high.", "These states are calculated without spin–orbit coupling, which would split Ta 5d.", "The remaining notes are on the crystal's structure and ground state.", "Nd is calculated as trivalent, with its 4f electrons held in the core, so their moment and levels are left out. Its PAW file is pslibrary's, regenerated with an added f projector that was set by agreement with VASP.", "The gap in r²SCAN is usually too narrow, but the 4f levels that are left out, above all Pr's and Tb's, can really lie inside a wide gap, and make the real one narrower still.", "The ground state's values with spin–orbit coupling are our DFT code's without it, plus the changes that VASP finds in r²SCAN, since our DFT code can't add it with our PAW files that hold 4f electrons in the core."], "caution": "The crystal's structure or ground state is in some doubt; see the notes after the results.", "values": {"filled_shells": {"Nd 5d": {"electrons_per_atom": 1.1, "centre_eV": -2.77, "lower_mark_eV": -4.6, "upper_mark_eV": -0.9}, "Ta 5d": {"electrons_per_atom": 2.3, "centre_eV": -3.51, "lower_mark_eV": -4.9, "upper_mark_eV": -1.4}, "O 2p": {"electrons_per_atom": 4.9, "centre_eV": -2.14, "lower_mark_eV": -4.5, "upper_mark_eV": -0.4}}, "shares_within_0.3_eV_of_the_valence_band_top_percent": {"O 2p": 95, "Ta 5d": 3, "Nd 5d": 1, "the rest": 2}, "shares_within_0.3_eV_of_the_conduction_band_bottom_percent": {"Ta 5d": 92, "O 2p": 6, "Nd 5d": 1, "the rest": 1}, "shares_of_the_highest_filled_state_percent": {"O 2p": 97, "Ta 5d": 2, "the rest": 1}, "shares_of_the_lowest_empty_state_percent": {"Ta 5d": 94, "O 2p": 3, "Nd 5d": 2, "the rest": 1}}, "structure": {"cell": {"a": 5.404, "b": 7.546, "c": 8.217, "beta": 92.43}, "sites": [["Nd", "2e", 0.0333, 0.25, 0.4341], ["Ta", "2a", 0, 0, 0], ["Ta", "4f", 0.4739, 0.0073, 0.6992], ["O", "2e", 0.0866, 0.25, 0.9842], ["O", "2e", 0.3523, 0.25, 0.6608], ["O", "2e", 0.441, 0.25, 0.3116], ["O", "4f", 0.1544, 0.5558, 0.7869], ["O", "4f", 0.2662, 0.5377, 0.467], ["O", "4f", 0.3179, 0.5495, 0.1217]], "relaxed_in": "r²SCAN", "starting_structure": "a measured one from the Crystallography Open Database"}, "ground_state": {"method": "r²SCAN", "program": "our DFT code", "energy_above_hull_meV_per_atom": 0, "magnetic_order_without_4f_moments": "none"}, "notes_on_the_results": {"notes": ["The remaining notes are on the crystal's structure and ground state.", "Learned potentials relaxed some other structures of this formula and put them higher, and DFT didn't calculate them, so one may still be lower."]}, "run_times": {"this_property": ["Our DFT code, r²SCAN single point with density of states (26 atoms, 60 k-points, 616-point k-mesh for the density of states): 62 s on 16 vCPUs (AMD EPYC)."]}}